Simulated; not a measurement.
{"formula": "LaPO4", "space_group": "P2_1/c", "property": "relaxed structure and ground state", "method": {"name": "revPBE+D3", "program": "dft", "in_general": "The crystal is relaxed with density functional theory in a plane-wave PAW code, using revPBE+D3, with spin. That is revPBE, a GGA functional, with the D3(BJ) correction for dispersion forces. DFT starts from a learned potential's guess (PET-MAD or PET-OMat) where that lies near the starting structure, and from the starting structure too where the guess goes far. A few collinear magnetic orders are tried wherever a moment survives, and the relaxation keeps the starting symmetry unless such an order lowers it. All this is at 0 K, for perfectly ordered crystals, without zero-point energy, spin–orbit coupling or a Hubbard U."}, "values": {"volume_Å3_per_atom": 12.87, "density_g_per_cm3": 5.03, "formation_energy_eV_per_atom": -2.996, "band_gap_eV": 4.68, "least_direct_gap_eV": 4.68, "magnetic_order": "none"}, "structure": {"cell": {"a": 6.518, "b": 7.095, "c": 8.306, "beta": 126.48}, "sites": [["La", "4e", 0.1808, 0.1596, 0.2817], ["P", "4e", 0.3102, 0.6632, 0.1965], ["O", "4e", 0.1194, 0.6674, 0.6195], ["O", "4e", 0.1959, 0.5068, 0.2521], ["O", "4e", 0.3318, 0.6065, 0.0263], ["O", "4e", 0.4133, 0.2132, 0.1261]], "relaxed_in": "revPBE+D3", "starting_structure": "a measured one from the Crystallography Open Database", "before_relaxation": {"space_group": "P2_1/c", "cell": {"a": 6.503, "b": 7.071, "c": 8.28, "beta": 126.59}, "sites": [["La", "4e", 0.1809, 0.1603, 0.2815], ["P", "4e", 0.3074, 0.6639, 0.1953], ["O", "4e", 0.1165, 0.6685, 0.6201], ["O", "4e", 0.1974, 0.5077, 0.2497], ["O", "4e", 0.327, 0.6071, 0.0252], ["O", "4e", 0.4176, 0.2168, 0.1277]]}}, "measured": ["Measured at an unlisted temperature: a = 6.503 Å, b = 7.071 Å, c = 8.280 Å and β = 126.59° (Ni et al., American Mineralogist 80, 21, 1995; COD 9001647). The relaxed volume is 1.0% larger. In the measured cell, the relaxed fractional coordinates put every atom within 0.04 Å of its measured place."], "notes_on_the_results": {"notes": ["Relaxed LaPO₄: space group P2_1/c, 24 atoms in the primitive cell, 12.87 Å³ per atom, 5.03 g/cm³", "Neighbours: La has 9 O at 2.48 to 2.81 Å [1 more O at 3.21 Å]. P has 4 O (2 at 1.55, 1 at 1.56 and 1 at 1.57 Å). O1 has 1 P at 1.57 Å and 3 La (1 at 2.59, 1 at 2.68 and 1 at 2.81 Å). O2 has 1 P at 1.55 Å and 2 La at 2.48 and 2.54 Å. O3 has 1 P at 1.56 Å and 2 La at 2.51 and 2.60 Å. O4 has 1 P at 1.55 Å and 2 La at 2.48 and 2.54 Å.", "Formation energy: −2.996 eV per atom, from double hcp La (space group P6_3/mmc), black P (space group Cmce; measured enthalpies start from red P or else from white P, which lies higher) and O₂ molecules.", "Magnetism: no moments survive from a start with parallel spins.", "Band gap (revPBE+D3): 4.68 eV, direct, at the zone-boundary point k = (0.5, 0, 0). The conduction bands are as low at a point near k = (0.36, 0, −0.35), to within 0.01 eV. Here k is in the reciprocal axes of the conventional cell."]}, "run_times": {"this_calculation": ["revPBE+D3 single point, 2 runs (24 atoms): 20 s (126 k-points) and 23 s (36 k-points, spin-polarised) on 4 vCPUs (Intel Xeon).", "revPBE+D3 relaxation (24 atoms, 36 k-points, 7 steps): 27 s on 16 vCPUs (Intel Xeon).", "revPBE+D3 single point with band energies (24 atoms, 36 k-points, bands at 90 k-points): 32 s on 16 vCPUs (Intel Xeon).", "revPBE+D3 single point with band energies (24 atoms, 36 k-points, bands at 26 k-points): 15 s on 4 vCPUs (Intel Xeon).", "s-dftd3, D3 dispersion energies at several volumes (24 atoms): 2 s on 4 vCPUs (AMD EPYC).", "Together these used 20 vCPU-minutes."]}}